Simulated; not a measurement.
{"formula": "HoNi4Au", "space_group": "F-43m", "property": "magnetic moments under pressure", "method": {"name": "r²SCAN, from cells of slightly less and more volume with the shape and atoms relaxed, at 0 K", "program": "our DFT code", "known_error": "In our tests of r²SCAN on three strongly magnetic metals, the net moment's fall with pressure was within 12% of the measured one in two of them, but three times too small in YFe₂, and in 29 crystals whose d ln m/d ln V was 1 or more, another meta-GGA found no magnetic order in half, and typically differed by a factor of two in the rest; none of those tests used our PAW files with 4f in the core."}, "notes": ["The values leave out spin–orbit coupling.", "The remaining notes are on the crystal's structure and ground state.", "Ho is calculated as trivalent, with its 4f electrons held in the core, so their moment and levels are left out. Its PAW file is pslibrary's, regenerated with an added f projector that was set by agreement with VASP.", "The ground state's values with spin–orbit coupling are our DFT code's without it, plus the changes that VASP finds in r²SCAN, since our DFT code can't add it with our PAW files that hold 4f electrons in the core."], "caution": "The crystal's structure or ground state is in some doubt; see the notes after the results.", "structure": {"cell": {"a": 6.894}, "sites": [["Ho", "4a", 0, 0, 0], ["Ni", "16e", 0.6241, 0.6241, 0.6241], ["Au", "4c", 0.25, 0.25, 0.25]], "relaxed_in": "r²SCAN", "starting_structure": "a calculated one from the Materials Project"}, "values": {"log_moment_slope_with_log_volume": 2.03, "hydrostatic_bulk_modulus_GPa": 163}, "ground_state": {"method": "r²SCAN", "program": "our DFT code", "energy_above_hull_meV_per_atom": 16, "magnetic_order_without_4f_moments": "ferromagnetic"}, "notes_on_the_results": {"notes": ["With 2% less and more volume (steps of 0.02 in ln V), and the shape and atoms relaxed, in the same magnetic order, the pressure changes by +3.42 and −3.12 GPa, which is a bulk modulus of 163 GPa.", "The integral of the spin density's size, which is 0.33 μB per atom, changes by −4.60% when squeezed and by +3.52% when stretched, so d ln m/d ln V is 2.03. The net moment changes by −0.054 and +0.037 μB per formula unit.", "The remaining notes are on the crystal's structure and ground state.", "DFT often gives a metal weak moments, outside its 4f shells, that the real one lacks, so this one's may not be real."]}, "run_times": {"this_property": ["Our DFT code, r²SCAN relaxation in a fixed cell, 3 runs (6 atoms, 10×10×10 k-mesh, spin-polarised, 3 steps): 12 to 13 s each on 16 vCPUs (AMD EPYC), summing to 38 s."]}}